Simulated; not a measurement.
{"formula": "CsNaRuCl6", "space_group": "C2", "property": "relaxed structure and formation energy", "method": {"name": "r²SCAN+rVV10", "program": "dft"}, "notes": ["A learned potential took the relaxation's first steps, and DFT finished it. No distortion of lower symmetry was looked for, except any that an order of spins or orbitals brings, so the crystal may be unstable against one.", "The hull is built from a list of measured and predicted phases of these elements, in the same method. Most of those were relaxed by a learned potential and then loosely by DFT, which in a few left the potential's cell as it was.", "In our tests the cohesive energies of 22 transition metals missed by 0.4 eV per atom on average, and a compound carries its elements' errors in proportion.", "A label such as Cl1 counts that element's sites, in the structure's order.", "The formation energy is relative to bcc Cs, bcc Na, hcp Ru and Cl₂ molecules.", "Our list of phases has no other structure of this formula, so none was compared.", "Its gap is called direct or indirect in the zone of the magnetic cell, which is twice as large as the crystal's primitive cell and folds its bands.", "Without a U, the gap in r²SCAN+rVV10 of a compound with moments on an open d shell can be several times too narrow.", "The calculation leaves out spin–orbit coupling, which is strong on Ru, and can change or remove the moments, and with them the order and any gap.", "r²SCAN+rVV10 can choose the wrong magnetic order, or give one to a crystal that really has none."], "caution": "Some of these results are doubtful; see the notes after them.", "structure": {"cell": {"a": 6.935, "b": 11.113, "c": 7.461, "beta": 92.14}, "sites": [["Cs", "2a", 0, 0, 0], ["Na", "2b", 0, 0.6847, 0.5], ["Ru", "2b", 0, 0.3326, 0.5], ["Cl", "4c", 0.1499, 0.4833, 0.6718], ["Cl", "4c", 0.1609, 0.1884, 0.6758], ["Cl", "4c", 0.2458, 0.8269, 0.7007]], "relaxed_in": "r²SCAN+rVV10", "before_relaxation": {"source": "a calculated one from the Alexandria database", "space_group": "P312", "cell": {"a": 6.925, "c": 7.482}, "sites": [["Cs", "1a", 0, 0, 0], ["Na", "1d", "1/3", "2/3", 0.5], ["Ru", "1f", "2/3", "1/3", 0.5], ["Cl", "6l", 0.3955, 0.0509, 0.6828]]}}, "values": {"formation_energy_eV_per_atom": -1.431, "energy_above_hull_meV_per_atom": 82, "cohesive_energy_eV_per_atom": 3.26, "band_gap_eV": 0.51, "gap_is_direct": true, "least_direct_gap_eV": 0.51, "density_g_per_cm3": 2.71, "volume_Å3_per_atom": 31.92, "magnetic_order": "antiferromagnetic", "kind_of_order_is_decided_in_this_method": true, "net_moment_μB_per_formula_unit": 0.0, "dimensions_of_bonding": 3, "is_polar": true, "nearest_neighbours_Å": {"Ru–Cl": 2.33, "Na–Cl": 2.73, "Cs–Cl": 3.39}, "neighbours": {"Cs": "6 Cl (2 at 3.39, 2 at 3.42 and 2 at 3.45 Å)", "Na": "6 Cl (2 at 2.73, 2 at 2.74 and 2 at 2.76 Å) [NaCl₆ octahedron, angles 72 to 109°]", "Ru": "6 Cl (4 at 2.33 and 2 at 2.36 Å) [RuCl₆ octahedron]", "Cl1": "1 Ru at 2.33 Å, 1 Na at 2.76 Å and 1 Cs at 3.39 Å", "Cl2": "1 Ru at 2.33 Å, 1 Na at 2.74 Å and 1 Cs at 3.42 Å", "Cl3": "1 Ru at 2.36 Å, 1 Na at 2.73 Å and 1 Cs at 3.45 Å"}, "shortest_distances_of_other_pairs_Å": {"Na–Ru": 3.84}, "lowest_mixture_of_other_formulas": [{"formula": "Cs2RuCl6", "space_group": "Fm-3m", "share_of_atoms": 0.5, "formation_energy_eV_per_atom": -1.617, "structure_is_by_analogy": true}, {"formula": "Na2RuCl6", "space_group": "P2_1/c", "share_of_atoms": 0.5, "formation_energy_eV_per_atom": -1.409, "structure_is_from": "Alexandria"}], "energy_above_that_mixture_meV_per_atom": 82}, "notes_on_the_results": {"notes": ["The crystal's relaxation began in space group P312 with 9 atoms in the primitive cell, and didn't keep that symmetry.", "Through its 6 Cl, Na shares edges with 3 Ru. Through its 6 Cl, Ru shares edges with 3 Na. That count leaves out Cs."], "on_the_method": {"known_error": "On compounds with a large volume per atom in our tests, it missed measured formation enthalpies by 0.06 eV per atom and volumes by 1.7% on average. Its competing phases and elements may have used any of our builds. Put on one zero, their energies agreed within 0.13 meV per atom in nine of ten, but about one magnetic run in fifty ended in another state."}}, "run_times": {"relaxation_and_ground_state": ["The learned potential PET-MAD, first guess at the structure, which DFT may not use (9 atoms): 19 s on 4 vCPUs (Intel Xeon).", "r²SCAN+rVV10 single point, 5 runs (9 atoms, spin-polarised): from 23 s (4×4×4 k-mesh, light settings) to 45 s (81 k-points, light settings) on 4 vCPUs (Intel Xeon), summing to 2.8 min.", "r²SCAN+rVV10 single point, 2 runs (spin-polarised): 18 s (18 atoms, 50 k-points, light settings) and 51 s (9 atoms, 448 k-points) on 16 vCPUs (Intel Xeon).", "r²SCAN+rVV10 relaxation (9 atoms, 150 k-points, spin-polarised, 5 steps): 73 s on 16 vCPUs (Intel Xeon).", "r²SCAN+rVV10 single point, 3 runs (9 atoms, light settings): from 7 s (81 k-points) to 45 s (4×4×4 k-mesh, spin-polarised) on 4 vCPUs (Intel Xeon), summing to 86 s.", "r²SCAN+rVV10 single point, 6 runs (spin-polarised): from 24 s (18 atoms, 48 k-points, light settings) to 47 s (18 atoms, 72 k-points) on 16 vCPUs (Intel Xeon), summing to 3.1 min.", "r²SCAN+rVV10 relaxation, 2 runs (spin-polarised): 42 s (9 atoms, 60 k-points, 8 steps) and 79 s (18 atoms, 36 k-points, 9 steps) on 16 vCPUs (Intel Xeon).", "r²SCAN+rVV10 single point with band energies, 2 runs (18 atoms, 72 k-points, spin-polarised): 33 s (bands at 5 k-points) and 91 s (bands at 92 k-points) on 16 vCPUs (Intel Xeon).", "Together these used 2.9 vCPU-hours."]}}